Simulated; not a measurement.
{"subject": "A step of wet etching: the Si–F bond of Si(SiH₃)₃–F, attacked in water by OH⁻, with 1 further water molecule", "context": "The cluster is a free molecule that stands for one site of silicon after a halogen's etch, with no lattice to hold it. The etchant is met in TMAH, KOH and ammonia baths. Clusters and etchants are crossed systematically, so this needn't be a workable etch, and one step's rate isn't a film's etch rate.", "cluster_smiles": "[SiH3][Si:1]([SiH3])([SiH3])[F:2]", "etchant_smiles": "[OH-:3]", "numbered_atoms": "1 is the centre, 2 leaves it, and 3 or an atom like it attacks. Protons on N, O, S and halogens are free to move, so the names are of the starting forms.", "total_charge": -1, "method": {"search": "A learned potential (OrbMol-v2), with a correction for the solvent that we fitted to DFT, searched at random for the complexes, intermediates and saddles, with protons passing directly or by way of the other molecules. It kept only paths on which the named etchant breaks the named bond, though a water may bind the centre too, and which leave the cluster's other bonds whole. So an attack by another of the molecules, on another bond or on a capping group may be faster. Most of that search ran on a quicker network that we taught to copy the potential, which then refined the lowest. All structures are closed shells, so no path by way of radicals, or of the solid's own electrons and holes, was searched.", "structures_and_vibrations": "B3LYP-D4 in PySCF, in a C-PCM continuum of water with SMD's radii (but at least 2 Å for metals), then converged the lowest candidates, followed each saddle downhill to both its ends by relaxations in short steps, and gave the vibrations, by differences of its forces. Its basis is def2-SVP on H to F, and def2-TZVP on heavier atoms without the main groups' f functions, with diffuse functions on N, chalcogens and halogens. Every structure, vibration and energy here is from DFT or beyond. ", "energies": "Final energies are single points by PySCF, in the def2-TZVPD basis with density fitting, in SMD's continuum of water at 25 °C, with SMD18's radii for Br and I and at least 2 Å for each metal. Elements past Kr have def2's scalar-relativistic core potentials, and there is no other relativity, no spin–orbit coupling and no counterpoise correction. The second continuum is C-PCM, with 1.2 times the van der Waals radii (1.32 Å for H, and at least 2.4 Å for metals) and no surface tensions. The values in a vacuum are on the same structures. There most ions with two or more negative charges don't bind their last electrons, which only the basis holds in. CCSD(T) is a composite estimate of its basis limit in a vacuum, with ωB97M-V's solvation energy added: Hartree–Fock in quadruple zeta, MP2's correlation extrapolated from triple and quadruple zeta (both by PySCF), and Psi4's DLPNO-CCSD(T) less its local MP2 in triple zeta, with its normal cut-offs, but for a tight one on pairs and looser ones on triples. The bases are jun-cc-pV(n+d)Z for H, B to F and Al to Cl, cc-pwCVnZ for the d block, and aug-cc-pwCVnZ less its highest diffuse shell for the heavier p block, with core potentials from Cu on. The d block's outer cores and the heavier p block's d shells are correlated, and other cores are frozen. On 14 small reactions of ours, the local approximation was 0.014 eV (0.6% of their mean size) from canonical CCSD(T) on average, and at most 0.04 eV (3%), and bound every complex a little too weakly. ωB97M-V was repeated in def2-QZVPPD, as a check of the basis. Psi4 repeated ωB97M-V as a second code, with PCMSolver's IEF-PCM on the same spheres, in the median of five tilings. It began from PySCF's orbitals in a small basis, and took from PySCF SMD's surface tensions and any core potentials' integrals.", "charges_and_bond_orders": "Charges, Wiberg's bond orders (both in intrinsic atomic orbitals) and frontier levels are ωB97M-V's in SMD. Atoms are numbered by their lines in that point's own structure, and angles are in degrees.", "free_energies": "A free energy adds to each method's energy the zero-point and thermal terms of a rigid rotor and harmonic oscillator, with Grimme's free-rotor entropy for soft modes, at 1 mol/L. Each state is the lowest arrangement that was found for it, with no symmetry number or entropy of conformers, so values are for one bond. Changes of conformer and of hydrogen bonds, the moves of protons away from an intermediate's centre or within the reactants' and products' complexes, and a metal's uptake of water are all taken to be fast.", "barriers_and_rates": "The barrier is the largest rise in free energy along the path, from the separate reactants, their complex, or any intermediate that is reached before that rise's top. B3LYP-D4, with estimated thermal terms, judges which minima off the path are so reached. But where such a minimum seemed deep enough to raise the barrier, and its way in lay within about 30 kJ/mol of that top, ωB97M-V at 25 °C settles it for all methods. Every method's barrier is along the path that is lowest by ωB97M-V, which needn't be its own lowest. Rates are Eyring's, with no tunnelling or recrossing. The continuum is that of pure water at 25 °C at every temperature, which is a rough stand-in for a hot or concentrated bath, and its own entropy is counted in the energy. Bringing molecules together costs a gas's entropy here, so a barrier from the separate reactants probably grows too fast with temperature, by roughly 15 kJ/mol in 100 K, and these rates give no reliable activation energy."}, "known_errors": "These calculations missed their check against measurements, in every method. On 31 measured rates of molecules in water, ωB97M-V's barriers are 13 kJ/mol (17%) off on average, which is over a hundredfold in rate. It orders 49 of 53 clearly different pairs of molecules' rates rightly, but its differences are about as far off as the measured ones are large. Against 19 etch rates of Si, Ge and their compounds, each taken as one site's barrier, it's 27 kJ/mol (30%) off, and orders only 16 of 21 clear pairs rightly, so it doesn't predict selectivities. Its 22 activation energies are 30 kJ/mol (51%) too low on average. No molecule tested an oxidation, fluoride's attack on Si, or any bond of Si or Ge but Si–O, and nothing tested HfO₂, ZrO₂, a low-k film or any III–V compound but AlN. The continuum alone hydrates a small ion too weakly, so with few waters the separate reactants lie too high, by tens of kJ/mol where there are none, and the levels above them are too low. The barrier can still be much higher, with so little water to carry a proton or hydrate the group that leaves. Water's own path also runs in such a bath, so a barrier above water's doesn't mean that this etchant slows the step. In our own tests, three new searches in place of the one, with an earlier and less thorough way of following them up, moved 102 barriers by 4 kJ/mol (6%) on average, 13 of them by over 10, and by at most 26. Converging and vibrating the structures again in a triple-zeta basis on every atom moved 21 smaller cases' barriers by 1.2 kJ/mol (1.4%) on average, and by at most 4. The forces leave out the grid's response. Adding it, on a finer grid, moved 34 structures' free energies by 0.3 kJ/mol on average (0.4% of a typical barrier), and by at most 3.", "separate_reactants": {"about": "The zero of every level is the cluster alone at 1 mol/L, and the etchant together with its waters at 1 mol/L, each in the continuum.", "cluster": {"centre": "Si2", "centre's_charge": 0.55, "centre's_neighbours": [{"atoms": "Si2–F1", "group": "F, which leaves", "length_ang": 1.655, "bond_order": 0.59, "charge": -0.59, "hydrogen_bonds_accepted": 0}, {"atoms": "Si2–Si3", "group": "SiH₃", "length_ang": 2.353, "bond_order": 0.97, "charge": 0.38, "angle_from_the_leaving_atom": 108}, {"atoms": "Si2–Si4", "group": "SiH₃", "length_ang": 2.353, "bond_order": 0.97, "charge": 0.38, "angle_from_the_leaving_atom": 108}, {"atoms": "Si2–Si5", "group": "SiH₃", "length_ang": 2.353, "bond_order": 0.97, "charge": 0.38, "angle_from_the_leaving_atom": 108}], "highest_filled_eV": -9.659, "lowest_empty_eV": 0.557}, "etchant_with_its_waters": {"molecules": "OH⁻ + H₂O", "highest_filled_eV": -9.357}}, "mechanism": "associative: the centre takes a new group, and the bond breaks afterwards", "lowest_path_found": [{"point": "the reactants' complex", "molecules": "Si₄H₉F + OH⁻ + H₂O", "free_energy_at_25_C_kJ_per_mol": {"ωB97M-V": 26.8, "PBE0-D3(BJ)": 27.7, "r²SCAN-D4": 24.7, "LC-ωPBE-D3(BJ)": 28.9, "CCSD(T)": 27.8, "ωB97M-V in C-PCM": 31.8}, "energy_without_thermal_terms_by_ωB97M-V_kJ_per_mol": -15.8, "centre": "Si2", "centre's_charge": 0.53, "centre's_neighbours": [{"atoms": "Si2–F5", "group": "F, which leaves", "length_ang": 1.657, "bond_order": 0.58, "charge": -0.58, "hydrogen_bonds_accepted": 0}, {"atoms": "Si2–Si1", "group": "SiH₃", "length_ang": 2.353, "bond_order": 0.97, "charge": 0.38, "angle_from_the_leaving_atom": 109}, {"atoms": "Si2–Si3", "group": "SiH₃", "length_ang": 2.352, "bond_order": 0.97, "charge": 0.38, "angle_from_the_leaving_atom": 108}, {"atoms": "Si2–Si4", "group": "SiH₃", "length_ang": 2.353, "bond_order": 0.97, "charge": 0.39, "angle_from_the_leaving_atom": 107}], "imaginary_modes_counted_as_real_per_cm": ["72i"]}, {"point": "held point 1", "what": "No lower saddle was found for this part, in which Si2–O7 forms and H19 moves from O7 to O6. In its place this is the structure relaxed with Si2–O7 held apart, from which DFT falls to the bonded side when it's let go.", "force_left_on_that_bond_eV_per_ang": 0.14, "free_energy_at_25_C_kJ_per_mol": {"ωB97M-V": 28.3, "PBE0-D3(BJ)": 33.1, "r²SCAN-D4": 28.0, "LC-ωPBE-D3(BJ)": 31.8, "CCSD(T)": 33.0, "ωB97M-V in C-PCM": 29.2}, "energy_without_thermal_terms_by_ωB97M-V_kJ_per_mol": -21.0, "centre": "Si2", "centre's_charge": 0.54, "centre's_neighbours": [{"atoms": "Si2–F5", "group": "F, which leaves", "length_ang": 1.664, "bond_order": 0.57, "charge": -0.6, "hydrogen_bonds_accepted": 0}, {"atoms": "Si2–Si1", "group": "SiH₃", "length_ang": 2.357, "bond_order": 0.97, "charge": 0.38, "angle_from_the_leaving_atom": 104}, {"atoms": "Si2–Si3", "group": "SiH₃", "length_ang": 2.358, "bond_order": 0.96, "charge": 0.39, "angle_from_the_leaving_atom": 106}, {"atoms": "Si2–Si4", "group": "SiH₃", "length_ang": 2.356, "bond_order": 0.97, "charge": 0.38, "angle_from_the_leaving_atom": 104}, {"atoms": "Si2–O7", "group": "OH₂", "length_ang": 3.365, "bond_order": 0.03, "charge": -0.88, "hydrogen_bonds_accepted": 0, "angle_from_the_leaving_atom": 176}]}, {"point": "intermediate 1", "what": "an adduct", "molecules": "Si₄H₁₀OF⁻ + H₂O", "free_energy_at_25_C_kJ_per_mol": {"ωB97M-V": -42.8, "PBE0-D3(BJ)": -32.5, "r²SCAN-D4": -37.1, "LC-ωPBE-D3(BJ)": -38.5, "CCSD(T)": -32.3, "ωB97M-V in C-PCM": -57.8}, "energy_without_thermal_terms_by_ωB97M-V_kJ_per_mol": -97.7, "centre": "Si2", "centre's_charge": 0.55, "centre's_neighbours": [{"atoms": "Si2–F5", "group": "F, which leaves", "length_ang": 2.322, "bond_order": 0.14, "charge": -0.71, "hydrogen_bonds_accepted": 1}, {"atoms": "Si2–Si1", "group": "SiH₃", "length_ang": 2.339, "bond_order": 0.95, "charge": 0.38, "angle_from_the_leaving_atom": 74}, {"atoms": "Si2–Si3", "group": "SiH₃", "length_ang": 2.34, "bond_order": 0.95, "charge": 0.37, "angle_from_the_leaving_atom": 75}, {"atoms": "Si2–Si4", "group": "SiH₃", "length_ang": 2.333, "bond_order": 0.97, "charge": 0.4, "angle_from_the_leaving_atom": 75}, {"atoms": "Si2–O6", "group": "OH", "length_ang": 1.726, "bond_order": 0.64, "charge": -0.94, "hydrogen_bonds_accepted": 0, "angle_from_the_leaving_atom": 177}]}, {"point": "saddle 1", "what": "Between the two ends of its descents, Si2–F5 breaks.", "unstable_mode_per_cm": "106i", "that_mode_mostly_changes": ["Si2–F5"], "free_energy_at_25_C_kJ_per_mol": {"ωB97M-V": -38.0, "PBE0-D3(BJ)": -30.7, "r²SCAN-D4": -35.3, "LC-ωPBE-D3(BJ)": -32.4, "CCSD(T)": -29.3, "ωB97M-V in C-PCM": -54.2}, "energy_without_thermal_terms_by_ωB97M-V_kJ_per_mol": -92.5, "centre": "Si2", "centre's_charge": 0.67, "centre's_neighbours": [{"atoms": "Si2–F5", "group": "F, which leaves", "length_ang": 2.132, "bond_order": 0.19, "charge": -0.7, "hydrogen_bonds_accepted": 1}, {"atoms": "Si2–Si1", "group": "SiH₃", "length_ang": 2.349, "bond_order": 0.93, "charge": 0.34, "angle_from_the_leaving_atom": 81}, {"atoms": "Si2–Si3", "group": "SiH₃", "length_ang": 2.391, "bond_order": 0.88, "charge": 0.25, "angle_from_the_leaving_atom": 177}, {"atoms": "Si2–Si4", "group": "SiH₃", "length_ang": 2.349, "bond_order": 0.93, "charge": 0.34, "angle_from_the_leaving_atom": 81}, {"atoms": "Si2–O6", "group": "OH", "length_ang": 1.693, "bond_order": 0.71, "charge": -0.91, "hydrogen_bonds_accepted": 0, "angle_from_the_leaving_atom": 81}]}, {"point": "the products' complex", "molecules": "Si₄H₁₀O + F⁻ + H₂O", "free_energy_at_25_C_kJ_per_mol": {"ωB97M-V": -51.3, "PBE0-D3(BJ)": -56.8, "r²SCAN-D4": -56.5, "LC-ωPBE-D3(BJ)": -54.8, "CCSD(T)": -49.7, "ωB97M-V in C-PCM": -66.9}, "energy_without_thermal_terms_by_ωB97M-V_kJ_per_mol": -100.3, "centre": "Si2", "centre's_charge": 0.54, "centre's_neighbours": [{"atoms": "Si2–F5", "group": "F, which leaves", "length_ang": 3.553, "bond_order": 0, "charge": -0.74, "hydrogen_bonds_accepted": 2}, {"atoms": "Si2–Si1", "group": "SiH₃", "length_ang": 2.358, "bond_order": 0.94, "charge": 0.34}, {"atoms": "Si2–Si3", "group": "SiH₃", "length_ang": 2.358, "bond_order": 0.94, "charge": 0.34}, {"atoms": "Si2–Si4", "group": "SiH₃", "length_ang": 2.349, "bond_order": 0.97, "charge": 0.37}, {"atoms": "Si2–O6", "group": "OH", "length_ang": 1.652, "bond_order": 0.79, "charge": -0.96, "hydrogen_bonds_accepted": 0}]}], "barrier": {"at_25_C_kJ_per_mol": {"ωB97M-V": 28.3, "PBE0-D3(BJ)": 33.1, "r²SCAN-D4": 28.0, "LC-ωPBE-D3(BJ)": 31.8, "CCSD(T)": 33.0, "ωB97M-V in C-PCM": 31.8}, "range_over_the_methods_kJ_per_mol": 5.1, "that_range_as_percent_of_ωB97M-V's_barrier": 18, "by_ωB97M-V_it_runs": "from the separate reactants to held point 1", "its_parts_by_ωB97M-V_kJ_per_mol": {"energy_in_a_vacuum": -82.5, "the_continuum": 61.5, "zero_point_energy": 6.5, "thermal_enthalpy": 0.4, "minus_T_times_entropy": 42.5}, "the_same_rise_by_the_structures'_B3LYP-D4_kJ_per_mol": 31.7, "the_same_rise_in_repeats_kJ_per_mol": {"ωB97M-V/def2-QZVPPD": 28.9, "ωB97M-V by Psi4": 28.7}}, "rates": [{"celsius": 25, "barrier_by_ωB97M-V_kJ_per_mol": 28.3, "log10_of_the_rate_per_second_with_1_mol_per_L_of_etchant": {"ωB97M-V": 7.8, "PBE0-D3(BJ)": 7.0, "r²SCAN-D4": 7.9, "LC-ωPBE-D3(BJ)": 7.2, "CCSD(T)": 7.0, "ωB97M-V in C-PCM": 7.2}, "log10_of_the_dilute_rate_constant_from_the_separate_reactants_by_ωB97M-V_L_per_mol_s": 7.8}, {"celsius": 80, "barrier_by_ωB97M-V_kJ_per_mol": 36.5, "log10_of_the_rate_per_second_with_1_mol_per_L_of_etchant": {"ωB97M-V": 7.5, "PBE0-D3(BJ)": 6.8, "r²SCAN-D4": 7.5, "LC-ωPBE-D3(BJ)": 6.9, "CCSD(T)": 6.8, "ωB97M-V in C-PCM": 7.1}}], "net_reaction": {"about": "That bond's reaction with the neutral reagent, between separate molecules in the continuum with no explicit water, each at 1 mol/L but for water, which is pure. Against eight measured equilibria, ωB97M-V's net reactions are 28 kJ/mol (109%) too favourable for the four in which HF replaces a borate's OH, and 6 (47%) off on average for the rest. Against the NBS tables (Wagman et al., J. Phys. Chem. Ref. Data 11, Suppl. 2, 1982), ωB97M-V in SMD hydrates a lone HF 14 kJ/mol (43%) too weakly, and a water 4 kJ/mol (16%) too strongly, which by itself makes the side with HF too high.", "smiles": "F[Si]([SiH3])([SiH3])[SiH3] + O >> F + O[Si]([SiH3])([SiH3])[SiH3]", "free_energy_at_25_C_kJ_per_mol": {"ωB97M-V": 31.5, "PBE0-D3(BJ)": 28.7, "r²SCAN-D4": 32.1, "LC-ωPBE-D3(BJ)": 29.7, "CCSD(T)": 30.8, "ωB97M-V in C-PCM": 28.6}, "energy_without_thermal_terms_by_ωB97M-V_kJ_per_mol": 39.8}, "starts_in_the_search": 9704, "doubts": ["Some of these results are doubtful; see the notes after them."], "series": ["Si–F, with H or SiH₃ on the centre, in which what changes is the number of SiH₃ groups on the centre", "Si(SiH₃)₃–F with each etchant"], "structures_ang": {"the separate cluster": ["F -0.665 1.652 -1.387", "Si -0.177 0.442 -0.370", "Si -0.262 -1.583 -1.567", "Si 2.020 0.928 0.317", "Si -1.659 0.408 1.457", "H 0.639 -1.534 -2.748", "H 0.185 -2.668 -0.656", "H -1.647 -1.870 -2.024", "H 2.937 0.975 -0.852", "H 2.462 -0.149 1.241", "H 2.073 2.232 1.028", "H -1.228 -0.676 2.378", "H -1.630 1.705 2.182", "H -3.047 0.138 1.001"], "the reactants' complex": ["Si 1.241 1.289 0.791", "Si -0.450 -0.319 0.487", "Si 0.387 -2.283 -0.501", "Si -1.488 -0.804 2.542", "F -1.616 0.306 -0.512", "O 0.854 0.848 -3.311", "O -0.599 2.595 -2.165", "H 2.087 1.446 -0.417", "H 2.088 0.805 1.913", "H 0.651 2.601 1.163", "H -0.722 -3.227 -0.799", "H 1.128 -1.986 -1.752", "H 1.312 -2.913 0.478", "H -0.467 -1.400 3.442", "H -2.599 -1.774 2.355", "H -2.026 0.433 3.168", "H 1.425 0.427 -2.653", "H -1.212 2.086 -1.615", "H 0.005 1.869 -2.613"], "held point 1": ["Si -2.038 0.867 0.021", "Si -0.206 0.000 1.224", "Si -0.053 -2.347 1.046", "Si 1.860 1.071 0.853", "F -0.560 0.329 2.816", "O 0.564 1.521 -2.639", "O 0.498 -0.913 -1.938", "H -3.230 0.810 0.911", "H -2.319 0.063 -1.194", "H -1.816 2.283 -0.371", "H -1.017 -2.878 0.050", "H -0.380 -2.944 2.371", "H 1.320 -2.774 0.673", "H 2.596 1.078 2.147", "H 2.677 0.351 -0.152", "H 1.673 2.480 0.418", "H 0.332 2.123 -1.917", "H -0.401 -1.220 -2.119", "H 0.499 0.102 -2.201"], "intermediate 1": ["Si 2.439 0.353 -0.663", "Si 0.258 -0.477 -0.831", "Si -1.321 1.208 -1.209", "Si -0.329 -1.942 0.886", "F 0.294 0.825 1.091", "O 0.216 -1.519 -2.206", "O -1.453 1.324 2.910", "H 3.311 -0.098 -1.794", "H 3.114 -0.103 0.584", "H 2.477 1.841 -0.681", "H -1.951 1.106 -2.563", "H -0.722 2.569 -1.131", "H -2.438 1.150 -0.227", "H -1.582 -1.513 1.565", "H 0.737 -2.037 1.920", "H -0.570 -3.335 0.398", "H 0.434 -1.108 -3.056", "H -0.785 1.116 2.192", "H -2.131 0.639 2.813"], "saddle 1": ["Si -0.298 0.895 -1.773", "Si 0.475 0.452 0.401", "Si -0.417 2.320 1.596", "Si -0.609 -1.333 1.476", "F 1.382 -1.178 -0.632", "O 2.094 0.772 0.780", "O 0.383 -3.050 -2.149", "H 0.851 1.189 -2.678", "H -1.041 -0.256 -2.359", "H -1.212 2.074 -1.849", "H 0.049 3.658 1.110", "H -1.909 2.350 1.473", "H -0.139 2.316 3.068", "H -1.333 -2.220 0.523", "H 0.385 -2.175 2.203", "H -1.613 -0.890 2.490", "H 2.666 0.100 0.374", "H 0.740 -2.325 -1.569", "H -0.454 -2.697 -2.486"], "the products' complex": ["Si -2.049 0.340 -0.408", "Si -0.048 -0.674 0.314", "Si 1.609 -0.195 -1.293", "Si -0.387 -2.999 0.320", "F 0.651 2.188 2.300", "O 0.388 -0.210 1.839", "O 0.662 3.684 0.203", "H -3.177 0.033 0.515", "H -2.409 -0.169 -1.761", "H -1.920 1.820 -0.494", "H 1.179 -0.702 -2.626", "H 2.908 -0.838 -0.950", "H 1.847 1.270 -1.418", "H -1.482 -3.383 1.253", "H 0.843 -3.731 0.729", "H -0.763 -3.449 -1.048", "H 0.500 0.802 2.032", "H 0.985 3.123 -0.517", "H 0.663 3.089 1.009"]}, "notes_on_the_results": {"doubts": ["The highest point of the climb is held point 1, and no saddle, so the barrier is only a rough one."]}, "run_times": ["search by a learned potential (OrbMol-v2) plus a model of solvation, 3 runs (14 to 19 atoms): 19 to 1,451 s each on 16 vCPUs (AMD EPYC).", "convergence of saddles, with the descents to their ends, by B3LYP-D4 in C-PCM water, in PySCF, 2 runs (19 atoms): 313 to 455 s each on 8 vCPUs (AMD EPYC, Intel Xeon).", "relaxation of the lowest candidates by B3LYP-D4 in C-PCM water, in PySCF, 4 runs (19 atoms): 125 to 447 s each on 8 vCPUs (AMD EPYC, Intel Xeon).", "vibrations by B3LYP-D4 in C-PCM water, in PySCF, 7 runs (14 to 19 atoms): 125 to 352 s each on 16 vCPUs (AMD EPYC).", "relaxation of the lowest candidates by B3LYP-D4 in C-PCM water, in PySCF, 5 runs (2 to 15 atoms): 12 to 36 s each on 4 vCPUs (AMD EPYC).", "search by a learned potential (OrbMol-v2) plus a model of solvation, 3 runs (2 to 5 atoms): 10 to 234 s each on 4 vCPUs (AMD EPYC).", "vibrations by B3LYP-D4 in C-PCM water, in PySCF, 3 runs (2 to 5 atoms): 7 to 14 s each on 4 vCPUs (AMD EPYC).", "def2-TZVPD single points in PySCF, in four functionals in SMD water, and in ωB97M-V also in C-PCM and a vacuum, 10 runs (2 to 19 atoms): 11 to 912 s each on 4 vCPUs (AMD EPYC, Intel Xeon).", "ωB97M-V/def2-QZVPPD single point in SMD water, in PySCF, 5 runs (19 atoms): 108 to 195 s each on 8 vCPUs (AMD EPYC).", "ωB97M-V/def2-QZVPPD single point in SMD water, in PySCF, 2 runs (5 to 14 atoms): 13 to 106 s each on 4 vCPUs (AMD EPYC)."]}